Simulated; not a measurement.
{"material": "amorphous Ba₀.₉Ga₀.₁O₁.₀₅ on 4H-SiC", "family": "amorphous insulators on GaN and silicon carbide", "design": {"channel": "4H-SiC", "host": "Ba", "guest": "Ga", "share": 0.1, "nitrogen": 0}, "what": "one cell of amorphous Ba₀.₉Ga₀.₁O₁.₀₅", "formula": "Ba41Ga4O47", "method": "Quenched from the melt with the learned potential PET-MAD, which also gave the vibrations, and relaxed with its cell in r²SCAN (our DFT code). The gap with vibrations is from one snapshot, so its difference from the gap at rest is noisy. A gap is at Γ. It passes over one filled level for every 20 anions, and up to as many empty ones that are spread over fewer than ten atoms. Our DFT code is version 0.2.0, and VASP is version 6.6.1, in our patched build r10. PET-MAD gives forces in two ways, as the gradient of its energy and by a quicker direct prediction, which needn't agree with it. This cell was quenched with the gradient, and the glasses in the method's own check against measurements with the direct forces. The optical permittivity is from r²SCAN in VASP.", "check_against_measurements": {"summary": "Barriers for holes were compared with 18 photoemission values from three groups, mostly of simple oxides on GaN. A change of insulator within one group's values was 0.63 eV off, against 1.03 eV for predicting no change, but among the metal oxides alone it was hardly better than predicting no change. Barriers for electrons failed the same check (1.6 eV off, no better than no change), and oxynitrides, the interface's own dipole and the other properties are unchecked.", "properties": {"barrier for holes": {"bar": "missed, with an error in a change of 0.63 eV, where 0.5 was allowed and predicting no change gives 1.03", "least_change_taken_as_resolved": "0.65 eV"}}, "failed": {"barrier for electrons": "an error in a change of 1.63 eV, against a bar of 0.50 and 1.60 for predicting no change"}}, "known_limit": "Against 12 measured cases on GaN and SiC, ten of this method's conduction edges were within about 0.8 eV, as often high as low. MgO's was about 3 eV too low, and that of an oxide of Al and Ti 1.5 eV too high. So a change in the barrier for electrons between insulators was no better than predicting none.", "caveats": ["By our own rule, a cell is partly crystallised if its cations' strongest Bragg peak is over half a perfect crystal's. Glassy ones have 0.15 to 0.4 of it, and some lie between.", "The hybrid's gaps of these glasses can miss those of real films by about 2 eV either way. Silica's is 9.9 eV against a measured 8.9 (Afanas'ev and Stesmans, 2000), and MgO's barriers on GaN are 2.3 eV for holes and 0.1 for electrons, against a measured 1.2 and 2.8 (Supardan and colleagues, 2019)."], "quench_ps": 13.8, "partly_crystallised": false, "density_g_cm3": 5.26, "optical_permittivity_zz": 3.605, "gap_ev": {"r2scan": 2.549, "hse06": 3.413, "dielectric_dependent_pbe0": 4.353, "dielectric_dependent_pbe0_with_vibrations": 4.176}, "cations": {"Ba": {"anions_around": 4.756, "median_bond_angstrom": 2.648}, "Ga": {"anions_around": 3.5, "median_bond_angstrom": 1.845}}, "largest_force_left_ev_angstrom": 0.052, "structure_from_learned_potential": {"lattice_angstrom": [[12.855, 0.0, 0.0], [0.0, 12.855, 0.0], [0.0, 0.0, 12.855]], "sites_fractional": [["Ba", 0.8056, 0.9702, 0.5161], ["Ba", 0.9863, 0.4649, 0.9114], ["Ba", 0.3486, 0.0096, 0.6902], ["Ba", 0.2176, 0.9876, 0.9708], ["Ba", 0.1989, 0.5252, 0.6964], ["Ba", 0.8346, 0.7393, 0.352], ["Ba", 0.1996, 0.2484, 0.7944], ["Ba", 0.9116, 0.6653, 0.6534], ["O", 0.9181, 0.0796, 0.6412], ["Ba", 0.3063, 0.3113, 0.5212], ["O", 0.6696, 0.2817, 0.2768], ["O", 0.6471, 0.3245, 0.6082], ["Ba", 0.5626, 0.6599, 0.1402], ["Ba", 0.0583, 0.5084, 0.3844], ["O", 0.0935, 0.1679, 0.2836], ["O", 0.1888, 0.4984, 0.9085], ["O", 0.9643, 0.6592, 0.4657], ["Ba", 0.612, 0.8158, 0.6362], ["O", 0.557, 0.0277, 0.6469], ["Ba", 0.4381, 0.7097, 0.8313], ["Ba", 0.2163, 0.5336, 0.1391], ["O", 0.3302, 0.3481, 0.1219], ["Ba", 0.6921, 0.466, 0.8834], ["O", 0.8635, 0.9603, 0.9155], ["O", 0.3541, 0.3811, 0.7171], ["Ba", 0.0879, 0.0692, 0.527], ["Ba", 0.8619, 0.5273, 0.1477], ["O", 0.8971, 0.8084, 0.1723], ["Ba", 0.5697, 0.1677, 0.5063], ["Ba", 0.3887, 0.4521, 0.9269], ["O", 0.1226, 0.1509, 0.9623], ["Ba", 0.6939, 0.4469, 0.4153], ["O", 0.4655, 0.7426, 0.3305], ["Ba", 0.153, 0.2715, 0.1163], ["O", 0.8422, 0.5717, 0.8096], ["O", 0.2685, 0.8553, 0.8201], ["Ba", 0.1162, 0.79, 0.4545], ["Ba", 0.0194, 0.9832, 0.2472], ["O", 0.4205, 0.1845, 0.3834], ["Ba", 0.9344, 0.1761, 0.9271], ["O", 0.1988, 0.4704, 0.5147], ["O", 0.0007, 0.3087, 0.7936], ["O", 0.5997, 0.8223, 0.8462], ["O", 0.6652, 0.6176, 0.3164], ["O", 0.6628, 0.8241, 0.4311], ["O", 0.864, 0.4465, 0.337], ["O", 0.1914, 0.9237, 0.3314], ["O", 0.6156, 0.0635, 0.9943], ["O", 0.2986, 0.6968, 0.6505], ["O", 0.5303, 0.545, 0.8176], ["Ba", 0.5415, 0.9282, 0.3062], ["Ba", 0.9739, 0.9262, 0.7571], ["O", 0.1631, 0.9064, 0.6199], ["Ba", 0.4243, 0.1769, 0.0308], ["O", 0.6825, 0.063, 0.3773], ["O", 0.3669, 0.6736, 0.0225], ["Ga", 0.0068, 0.7643, 0.1024], ["Ba", 0.8463, 0.2677, 0.6761], ["Ba", 0.4674, 0.3374, 0.2731], ["O", 0.2308, 0.1531, 0.6232], ["O", 0.5594, 0.6467, 0.5325], ["Ba", 0.6981, 0.2424, 0.0342], ["Ga", 0.2061, 0.7956, 0.7015], ["Ga", 0.7212, 0.1535, 0.2821], ["O", 0.8097, 0.8363, 0.6797], ["O", 0.3515, 0.0029, 0.1246], ["O", 0.7403, 0.216, 0.8316], ["O", 0.0852, 0.7231, 0.7425], ["O", 0.8746, 0.3444, 0.0441], ["O", 0.4497, 0.4359, 0.4316], ["O", 0.0076, 0.6409, 0.0404], ["Ba", 0.4914, 0.9167, 0.994], ["Ba", 0.7668, 0.9488, 0.09], ["O", 0.5386, 0.3186, 0.9498], ["Ba", 0.9285, 0.2917, 0.2433], ["O", 0.8165, 0.1176, 0.1873], ["Ba", 0.7744, 0.7319, 0.9043], ["O", 0.6001, 0.8512, 0.1409], ["Ba", 0.3493, 0.6077, 0.4507], ["Ba", 0.5387, 0.2331, 0.7763], ["Ba", 0.5194, 0.4773, 0.6315], ["Ba", 0.2919, 0.8003, 0.2115], ["O", 0.0619, 0.4317, 0.1842], ["O", 0.1214, 0.8411, 0.0867], ["O", 0.2072, 0.6463, 0.3057], ["O", 0.3636, 0.1126, 0.8606], ["Ba", 0.2792, 0.0885, 0.2925], ["Ga", 0.5854, 0.7017, 0.4032], ["O", 0.7135, 0.593, 0.0324], ["Ba", 0.1757, 0.6968, 0.9287], ["Ba", 0.7, 0.0137, 0.8096], ["O", 0.9556, 0.9148, 0.4153]]}, "structure_after_r2scan": {"lattice_angstrom": [[12.926, 0.293, -0.49], [0.293, 13.205, -0.086], [-0.49, -0.086, 12.346]], "sites_fractional": [["Ba", 0.8045, 0.9623, 0.4987], ["Ba", 0.9927, 0.463, 0.8885], ["Ba", 0.3442, 0.0064, 0.7002], ["Ba", 0.231, 0.9944, 0.9903], ["Ba", 0.2362, 0.5204, 0.6914], ["Ba", 0.8201, 0.7459, 0.3163], ["Ba", 0.2001, 0.2561, 0.8068], ["Ba", 0.904, 0.6745, 0.6487], ["O", 0.9003, 0.0766, 0.6371], ["Ba", 0.2744, 0.3072, 0.5152], ["O", 0.6485, 0.2838, 0.2675], ["O", 0.6536, 0.3282, 0.5586], ["Ba", 0.5611, 0.6613, 0.1267], ["Ba", 0.0554, 0.509, 0.3979], ["O", 0.1189, 0.1378, 0.3283], ["O", 0.1896, 0.4932, 0.8849], ["O", 0.9444, 0.6651, 0.4508], ["Ba", 0.6121, 0.8292, 0.6338], ["O", 0.5406, 0.037, 0.6381], ["Ba", 0.4374, 0.7106, 0.8203], ["Ba", 0.2046, 0.5238, 0.1435], ["O", 0.3473, 0.3703, 0.1261], ["Ba", 0.6947, 0.4671, 0.8712], ["O", 0.8699, 0.996, 0.9287], ["O", 0.3642, 0.3569, 0.716], ["Ba", 0.0737, 0.0814, 0.5325], ["Ba", 0.8716, 0.5215, 0.1411], ["O", 0.8845, 0.7838, 0.1225], ["Ba", 0.5569, 0.1743, 0.4919], ["Ba", 0.3946, 0.4568, 0.9405], ["O", 0.1402, 0.16, 0.0049], ["Ba", 0.7205, 0.4398, 0.4026], ["O", 0.4674, 0.7443, 0.3182], ["Ba", 0.2154, 0.247, 0.1814], ["O", 0.8344, 0.5762, 0.8045], ["O", 0.2668, 0.8595, 0.8279], ["Ba", 0.0979, 0.7898, 0.4452], ["Ba", 0.0307, 0.9839, 0.2285], ["O", 0.3918, 0.216, 0.3518], ["Ba", 0.9508, 0.185, 0.946], ["O", 0.1308, 0.4283, 0.565], ["O", 0.0014, 0.2895, 0.798], ["O", 0.5952, 0.8241, 0.8412], ["O", 0.6617, 0.6098, 0.3153], ["O", 0.6666, 0.8172, 0.427], ["O", 0.8837, 0.422, 0.3283], ["O", 0.1856, 0.9019, 0.3198], ["O", 0.6211, 0.0714, 0.0067], ["O", 0.2877, 0.7133, 0.642], ["O", 0.5194, 0.5415, 0.8122], ["Ba", 0.5446, 0.9245, 0.2822], ["Ba", 0.9706, 0.9319, 0.769], ["O", 0.1549, 0.9182, 0.6133], ["Ba", 0.449, 0.18, 0.07], ["O", 0.6714, 0.0692, 0.3632], ["O", 0.3708, 0.6649, 0.0117], ["Ga", 0.0112, 0.7489, 0.0882], ["Ba", 0.8372, 0.2594, 0.6708], ["Ba", 0.4612, 0.3775, 0.295], ["O", 0.2331, 0.1489, 0.6286], ["O", 0.5568, 0.653, 0.5345], ["Ba", 0.7081, 0.2511, 0.0294], ["Ga", 0.1971, 0.8091, 0.7001], ["Ga", 0.7159, 0.1638, 0.2791], ["O", 0.8084, 0.8485, 0.6866], ["O", 0.3684, 0.9902, 0.1594], ["O", 0.7302, 0.2231, 0.8243], ["O", 0.0777, 0.7449, 0.7354], ["O", 0.8809, 0.3585, 0.0395], ["O", 0.3879, 0.4598, 0.4619], ["O", 0.0307, 0.6194, 0.0457], ["Ba", 0.5005, 0.9308, 0.9765], ["Ba", 0.7757, 0.9626, 0.0973], ["O", 0.531, 0.3109, 0.9611], ["Ba", 0.9614, 0.2762, 0.2419], ["O", 0.8225, 0.1337, 0.1989], ["Ba", 0.7681, 0.7316, 0.9181], ["O", 0.6203, 0.8441, 0.1268], ["Ba", 0.352, 0.6469, 0.4544], ["Ba", 0.5046, 0.2256, 0.7838], ["Ba", 0.5235, 0.47, 0.6186], ["Ba", 0.2884, 0.7884, 0.1996], ["O", 0.1053, 0.3979, 0.2235], ["O", 0.112, 0.8331, 0.0667], ["O", 0.1987, 0.6507, 0.3068], ["O", 0.3716, 0.1028, 0.887], ["Ba", 0.2966, 0.0461, 0.3566], ["Ga", 0.5892, 0.6996, 0.4019], ["O", 0.7126, 0.5851, 0.0289], ["Ba", 0.1814, 0.6919, 0.9198], ["Ba", 0.707, 0.032, 0.8045], ["O", 0.9408, 0.9102, 0.3764]]}, "run_times": ["r²SCAN and HSE06 on the channel's crystal in our DFT code (8 atoms): 8 s on 16 vCPUs (Intel Xeon).", "melt and quench of the insulator on the channel with PET-MAD, 10 runs (264 atoms): 776 to 1,797 s each on 16 vCPUs (AMD EPYC, Intel Xeon).", "r²SCAN relaxation of the stack in our DFT code, 10 runs (360 atoms): 329 to 662 s each on 16 vCPUs (Intel Xeon).", "melt, quench and vibrations of the glass with PET-MAD, on its energy's gradient, 6 runs (92 atoms): 2,334 to 3,340 s each on 4 vCPUs (AMD EPYC).", "r²SCAN relaxation of the glass in our DFT code, 6 runs (92 atoms): 345 to 760 s each on 16 vCPUs (AMD EPYC, Intel Xeon).", "levels of the glass in our DFT code, once with HSE06 and twice with dielectric-dependent PBE0, 6 runs (92 atoms): 337 to 489 s each on 16 vCPUs (AMD EPYC)."]}